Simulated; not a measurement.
{"defect": "a vacancy of O", "place": "3.9 Å from the electrode's outer plane at interface 1, in the amorphous Al₂O₃", "stack": "amorphous Al₂O₃ between TaN(001) electrodes", "series": ["A vacancy of O, in a stack of amorphous Al₂O₃ between TaN(001) electrodes, by its depth"], "model": "The clean cell has 315 atoms and an area of 126 Å², with sides of 11.2 and 11.2 Å. It repeats the electrode and the oxide with no vacuum, so it's a shorted capacitor with two interfaces, whose outer planes of metal are 17.7 Å apart. The electrode is 5 atomic planes of stoichiometric rock-salt TaN(001). It has r²SCAN's lattice. The oxide has its exact formula, with no further oxygen for the electrode. So thin a glass lies partly in layers along the electrodes. The learned potential PET-MAD melted the oxide and cooled it over 19 ps to its bulk's density, with springs that kept the electrode whole and the layers from mixing. r²SCAN took one of 2 such stacks, in which less space charge was frozen than in the lowest, tried 14 local disturbances on it (none of the last round lowered it by over 0.06 eV), and relaxed its atoms and period. It is one model, and a real interface has many structures. A barrier comes from a straight line through the oxide's inner potentials, extended towards the metal, though in a glass they can bend. ", "method": "Plane-wave PAW DFT, with waves that fade out about a cutoff of 510 eV and end at 561, a shifted 2×2×1 k-mesh and 0.2 eV of Gaussian smearing, extrapolated to none. The meta-GGA r²SCAN and the screened hybrid HSE06 each relaxed all the atoms, and the meta-GGA LAK is a single point on r²SCAN's structures. Each functional's last run had a search for lower electronic states, and a free spin unless a note says otherwise. A hybrid gives the oxide the widest gap of these, and is the least suited to the metal. The learned potential PET-MAD relaxed 21 starts at this site. r²SCAN relaxed 4 of the resulting forms and the unrelaxed site, and then the lowest with its ions moved as for a higher and a lower charge. HSE06 began from r²SCAN's lowest, from any near rival of another charge, from the unrelaxed site, and with those moves if a level lay near the Fermi level. Before r²SCAN's lowest form was chosen, another learned potential relaxed 64 distortions of the best so far, and r²SCAN relaxed 2 of the new forms that it gave. The lattice is the clean stack's. Every formation energy includes r²SCAN's step to a 4×4×1 mesh, which is −0.03 eV. The oxide's band edges are its bulk's in the same functional, lined up by the potential at its inner atoms. A glass's lie in the tails of its bands. The cell is neutral, so any charge on the defect comes from the electrodes, whose Fermi level sets it. Every value is for this cell's 8.0 × 10¹³ defects per cm², with no correction to a lone defect. Inside the oxide that density favours smaller charges, lowers a positive defect's levels and raises a negative one's. No value has vibrations or temperature.", "known_errors": "Against 10 measured barriers for electrons, in stacks with stoichiometric interfaces, HSE06 was 1.34 eV off on average (42% of their size), mostly too low. That failed our check, as it did no better between like cases than predicting no change. Against 8 measured barriers for electrons, in stacks with oxidised interfaces, HSE06 was 0.80 eV off on average (25% of their size), mostly too low. That failed our check, as it did no better between like cases than predicting no change. A defect's shift of the barrier had the measured sign in 9 of 9 cases in HSE06, as a median over sites, though 7 of those medians were under 0.1 eV. No formation energy or size of a shift was checked. Where this model's barriers differ from a real gate's, a defect inside the oxide can take another charge there, and its energy differs by about its charge times that. In r²SCAN, doubling the cell's area (at one k-point) lowered the formation energies of charged defects inside the oxide by 0.07 to 0.21 eV in HfO₂ (four cases, averaging 3.5% of their mean size) and by 0.4 to 0.5 eV in SiO₂ (three, 23%). It moved two in amorphous Al₂O₃ by −0.1 and +0.7 eV, the second of which had rebuilt the small cell's glass, and two at an interface by up to 0.06 eV. A harder search, from other random starts, agreed within 0.02 eV in 22 of 23 sampled cases, and lowered one O vacancy in a glass by 1.4 eV (23%). Both used only PET-MAD. Further starts from another learned potential lowered 5 of 50 cases by over 0.1 eV, by a median of 0.4 eV (19%) and up to 4.8, and the method says whether this case had those. No search annealed, so a lower form can still be missed, above all in a glass.", "notes": ["In r²SCAN Al151 has left its site, 4.8 Å from the electrode's outer plane at interface 1, in the amorphous Al₂O₃, for a place 1.7 Å away and 5.1 Å from the electrode's outer plane at interface 1, in the amorphous Al₂O₃. So the values are of the defect together with that rearrangement.", "In HSE06 and r²SCAN the bonding also changed over 5 Å from the defect (Al224–O282 and Al226–O282), which is particular to this model, and the bands' shifts include that dipole.", "The clean oxide has filled states of its own in its gap, 1.7 eV under the Fermi level in r²SCAN."], "conventions": "A formation energy exchanges atoms with O₂ molecules. Edges and peaks count from the Fermi level, and the near atoms' places from the defect, with z rising through the oxide from interface 1 to 2. The barrier runs from the Fermi level to the oxide's conduction edge, and HSE06's is for its own relaxed stack. The bands' shift fades towards a far electrode because the two are shorted. The barrier's shift follows that of the bands back to the nearer interface, and a positive one raises the electrode's effective work function. A peak is one in the density of Kohn–Sham states on the oxide's atoms near the defect, between −5 and +2.8 eV, and isn't a charge transition level. An orbital of both spins that lay wholly on those atoms would count as two states. The energy of moving this site's O atom elsewhere is the vacancy's formation energy plus that of the O in its new place, in a separate cell with r²SCAN's structure, so the two don't interact. An O that is added at the interface often takes another's site and pushes that one along it or into the oxide, so its energy depends on this model's structure.", "the_site_in_the_clean_stack_in_r²SCAN": [{"atom": "O160", "bonds_angstrom": ["Al 1.79", "Al 1.89", "Al 1.99", "Al 2.10"], "bader_charge": -1.75}], "formation_energy_eV": {"HSE06": 6.1, "LAK": 6.0, "r²SCAN": 6.26}, "moving_its_O_to_the_nearer_interface_eV": {"HSE06": 1.05, "LAK": 0.6, "r²SCAN": 0.92}, "shift_of_that_barrier_eV": {"HSE06": -0.05, "LAK": -0.01, "r²SCAN": -0.01}, "agreement_of_the_functionals": {"formation_energy": "the same sign in all, with a spread of 0.26 eV, or 4% of its mean size", "shift_of_the_barrier": "within 0.02 eV of zero in some, with a spread of 0.04 eV"}, "relaxed_structure": {"HSE06": {"bonds_angstrom": {"Al216": {"O241": 1.84, "N107": 1.89, "O139": 1.94}, "Al151": {"O269": 1.67, "O302": 1.81, "O139": 1.84, "O262": 1.93}, "Al277": {"O283": 1.77, "O235": 1.78, "O265": 1.86, "O144": 1.88}, "Al201": {"O235": 1.87, "O233": 1.94, "O266": 1.94, "O209": 1.96, "O255": 1.96}}, "distances_across_the_vacancy_angstrom": {"Al216–Al151": {"now": 3.25, "clean": 2.52}, "Al277–Al201": {"now": 2.86, "clean": 2.88}, "Al216–Al201": {"now": 2.91, "clean": 3.19}, "Al216–Al277": {"now": 3.0, "clean": 3.28}, "Al151–Al277": {"now": 5.16, "clean": 3.44}, "Al151–Al201": {"now": 4.77, "clean": 3.61}}, "new_bonds_between_host_atoms_angstrom": {"Al151–O262": 1.93, "Al224–O282": 1.95}, "broken_bonds_angstrom": {"Al184–O242": 2.68, "Al226–O282": 2.51}, "largest_move_of_a_host_atom_angstrom": {"within 5 Å": 1.74, "beyond": 0.38}, "near_atoms_angstrom": {"Al216": [-0.67, 0.61, -1.09], "Al277": [0.6, -1.89, -0.03], "Al201": [2.02, 0.59, 0.02], "O235": [2.27, -1.27, -0.08], "O139": [-2.35, 1.1, -0.26], "O283": [0.07, -2.04, 1.65], "O302": [-0.52, 2.37, 1.34], "O233": [1.89, 0.67, 1.95], "O265": [0.6, -2.06, -1.88], "O241": [-0.48, 2.38, -1.57], "Al164": [0.36, 1.37, 2.58], "N107": [-0.53, 0.22, -2.93], "O209": [2.33, 0.45, -1.91], "O255": [1.81, 2.54, 0.0], "Al275": [0.18, 3.15, -0.18], "O276": [-2.17, -2.39, 0.13], "O295": [-0.73, 0.05, 3.22], "Al151": [-2.32, 2.17, 1.24], "O144": [0.58, -3.77, -0.12], "O266": [3.9, 1.06, -0.05], "O269": [-2.88, 1.57, 2.7], "O262": [-2.98, 3.99, 1.17]}}, "r²SCAN": {"bonds_angstrom": {"Al216": {"O241": 1.84, "N107": 1.89, "O139": 1.92}, "Al151": {"O269": 1.68, "O302": 1.81, "O139": 1.84, "O262": 1.93}, "Al277": {"O283": 1.77, "O235": 1.78, "O265": 1.86, "O144": 1.89}, "Al201": {"O235": 1.88, "O233": 1.93, "O266": 1.95, "O209": 1.95, "O255": 1.96}}, "distances_across_the_vacancy_angstrom": {"Al216–Al151": {"now": 3.24, "clean": 2.52}, "Al277–Al201": {"now": 2.84, "clean": 2.87}, "Al216–Al201": {"now": 2.91, "clean": 3.19}, "Al216–Al277": {"now": 2.99, "clean": 3.28}, "Al151–Al277": {"now": 5.16, "clean": 3.44}, "Al151–Al201": {"now": 4.78, "clean": 3.61}}, "new_bonds_between_host_atoms_angstrom": {"Al151–O262": 1.93, "Al224–O282": 1.95}, "broken_bonds_angstrom": {"Al184–O242": 2.67, "Al226–O282": 2.5}, "largest_move_of_a_host_atom_angstrom": {"within 5 Å": 1.75, "beyond": 0.36}}}, "other_minima_without_the_electronic_search": {"HSE06": [{"eV_higher": 0.15, "spin_in_the_oxide_muB": 0.8}], "r²SCAN": [{"eV_higher": 0.12, "spin_in_the_oxide_muB": 0.8}, {"eV_higher": 0.58}, {"eV_higher": 0.71, "spin_in_the_oxide_muB": 0.8}]}, "electrons": {"HSE06": {"oxide_edges_nearest_the_defect_in_the_clean_stack_eV": {"valence": -4.72}, "those_edges_as_the_layer_of_defects_shifts_them_eV": {"valence": -4.91, "conduction": 0.52}, "peaks_that_it_adds_in_that_gap": [{"eV": -1.87, "state": "filled", "states_on_the_near_atoms": 0.8, "mostly_on": ["Al216", "Al201", "Al277"]}], "bader_electrons_gained_by_the_electrode": 0.0, "bader_charges": {"Al216": 1.19, "Al151": 2.56, "Al277": 2.49, "Al201": 2.48}, "their_changes_from_the_clean_stack": {"Al216": -1.34, "Al151": 0.01, "Al277": -0.09, "Al201": -0.11}, "spin_on_the_near_atoms_muB": 0.0, "shift_of_the_oxide's_bands_eV_by_distance_from_that_interface": {"4 Å": -0.17, "7 Å": -0.03, "10 Å": -0.02, "12 Å": -0.01, "14 Å": 0.01}}, "LAK": {"oxide_edges_nearest_the_defect_in_the_clean_stack_eV": {"valence": -4.08}, "those_edges_as_the_layer_of_defects_shifts_them_eV": {"valence": -4.26, "conduction": 0.22}, "peaks_that_it_adds_in_that_gap": [{"eV": -1.77, "state": "filled", "states_on_the_near_atoms": 0.8, "mostly_on": ["Al216", "Al201", "Al277"]}], "bader_electrons_gained_by_the_electrode": -0.03, "bader_charges": {"Al216": 1.13, "Al151": 2.58, "Al277": 2.51, "Al201": 2.51}, "their_changes_from_the_clean_stack": {"Al216": -1.42, "Al151": 0.01, "Al277": -0.09, "Al201": -0.1}, "spin_on_the_near_atoms_muB": 0.0, "shift_of_the_oxide's_bands_eV_by_distance_from_that_interface": {"4 Å": -0.16, "7 Å": -0.03, "10 Å": -0.01, "12 Å": 0.0, "14 Å": 0.0}}, "r²SCAN": {"oxide_edges_nearest_the_defect_in_the_clean_stack_eV": {"valence": -3.91}, "those_edges_as_the_layer_of_defects_shifts_them_eV": {"valence": -4.09, "conduction": 0.29}, "peaks_that_it_adds_in_that_gap": [{"eV": -1.57, "state": "filled", "states_on_the_near_atoms": 0.9, "mostly_on": ["Al216", "Al201", "Al277"]}], "bader_electrons_gained_by_the_electrode": -0.02, "bader_charges": {"Al216": 1.18, "Al151": 2.58, "Al277": 2.5, "Al201": 2.49}, "their_changes_from_the_clean_stack": {"Al216": -1.36, "Al151": 0.01, "Al277": -0.1, "Al201": -0.11}, "spin_on_the_near_atoms_muB": 0.0, "shift_of_the_oxide's_bands_eV_by_distance_from_that_interface": {"4 Å": -0.15, "7 Å": -0.02, "10 Å": -0.01, "12 Å": 0.0, "14 Å": 0.0}}}, "run_times": ["search of the defect's forms with the learned potential PET-MAD, 3 runs (314 to 316 atoms): 318 to 655 s each on 16 vCPUs (AMD EPYC, Intel Xeon).", "relaxation with r²SCAN, 19 runs (315 to 316 atoms): 122 to 2,348 s each on 16 vCPUs (AMD EPYC, AMD EPYC 9755, AMD EPYC 9R45, Intel Xeon, Intel Xeon 6975P-C).", "single point with r²SCAN, 6 runs (314 to 316 atoms): 349 to 3,450 s each on 32 vCPUs (AMD EPYC, AMD EPYC 9755, Intel Xeon).", "relaxation with r²SCAN, 9 runs (314 atoms): 398 to 1,154 s each on 32 vCPUs (AMD EPYC, Intel Xeon).", "relaxations with a learned potential, and not DFT, 3 runs (314 to 316 atoms): 13 to 17 s each on one shared H100.", "single point with r²SCAN, 3 runs (314 to 316 atoms): 20 to 21 s each on one H100.", "relaxation with r²SCAN, 3 runs (315 atoms): 22 to 28 s each on one H100.", "single point with HSE06, 2 runs (315 atoms): 201 to 207 s each on one H200.", "relaxation with HSE06 (315 atoms): 94 s on one H200.", "relaxation with HSE06, 4 runs (314 to 315 atoms): 51 to 122 s each on one H100.", "single point with HSE06, 4 runs (314 to 316 atoms): 194 to 342 s each on one H100.", "single point with LAK (315 atoms): 772 s on 32 vCPUs (AMD EPYC).", "single point with LAK, 4 runs (314 to 316 atoms): 48 to 109 s each on one H100.", "survey of an interstitial's places with the learned potential PET-MAD, 2 runs (316 atoms): 171 to 207 s each on 16 vCPUs (AMD EPYC, Intel Xeon).", "single point with PBEsol (315 atoms): 414 s on 32 vCPUs (AMD EPYC).", "single point with PBEsol, 2 runs (316 atoms): 35 to 36 s each on one H100."]}